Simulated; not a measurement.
{"formula": "CeGdZn2As2O2", "space_group": "P4mm", "property": "electric field gradients and quadrupole couplings", "method": {"name": "r²SCAN", "program": "dft", "known_error": "In our tests on 74 crystals, none a known magnet or with a U, 83 quadrupole couplings lay typically 10% from the measured ones, but small ones can be far off, and in four salts with nearly degenerate d orbitals Fe's Mössbauer splittings were mostly 1.6 to 3 times too large."}, "notes": ["The gradients are for atoms at rest. Vzz is the tensor's principal value of largest size. A coupling is the size of eQVzz/h, for the isotope's tabulated quadrupole moment Q (Stone, IAEA, INDC(NDS)-0833, 2021). A site's number counts its element's sites in the structure's order.", "Spin–orbit coupling is left out, which can move the gradients at and beside Ce and Gd. In our tests it moved some heavy elements' by next to nothing, and Bi's in Bi₂Se₃ by over half.", "The gradient at Gd is less sure than the known error says: in our tests on three metals, Gd's was 0.4 to 1.6 times the measured one.", "The remaining notes are on the crystal's structure and ground state.", "r²SCAN leaves the 4f electron of trivalent Ce at the Fermi level, which can make an insulator a metal. A partly filled 4f shell has several states in r²SCAN, and a calculation can end in one that is up to 0.1 eV per atom above the lowest.", "Beside the open 4f shell of trivalent Ce, Eu or Yb, the gap in r²SCAN usually opens at the 4f levels, and was 4 to 8 times too narrow in our tests on five oxides.", "r²SCAN can choose the wrong magnetic order, or give one to a crystal that really has none."], "caution": "The crystal's structure or ground state is in some doubt; see the notes after the results.", "values": {"sites": {"Ce": {"Vzz_1e21_V_per_m2": null}, "Gd": {"Vzz_1e21_V_per_m2": 17.5, "asymmetry": 0.06, "isotope": "155Gd", "quadrupole_coupling_size_MHz": 538, "highest_NQR_line_MHz": 269}, "Zn": {"Vzz_1e21_V_per_m2": -0.85, "asymmetry": 0.38, "isotope": "67Zn", "quadrupole_coupling_size_MHz": 2.52, "highest_NQR_line_MHz": 0.735}, "As1": {"Vzz_1e21_V_per_m2": 0.37, "asymmetry": 0.1, "Vzz_axis": "at 33° to its shortest bond (to Zn)", "isotope": "75As", "quadrupole_coupling_size_MHz": 2.79, "highest_NQR_line_MHz": 1.4}, "As2": {"Vzz_1e21_V_per_m2": 1.04, "asymmetry": 0.12, "Vzz_axis": "at 41° to its shortest bond (to Zn)", "isotope": "75As", "quadrupole_coupling_size_MHz": 7.79, "highest_NQR_line_MHz": 3.91}, "O": {"Vzz_1e21_V_per_m2": -0.88, "asymmetry": 0.01, "isotope": "17O", "quadrupole_coupling_size_MHz": 0.547, "highest_NQR_line_MHz": 0.164}}}, "structure": {"cell": {"a": 4.01, "c": 8.981}, "sites": [["Ce", "1a", 0, 0, 0], ["Gd", "1b", 0.5, 0.5, 0.2591], ["Zn", "2c", 0.5, 0, 0.6301], ["As", "1a", 0, 0, 0.4552], ["As", "1b", 0.5, 0.5, 0.805], ["O", "2c", 0.5, 0, 0.1365]], "relaxed_in": "r²SCAN", "starting_structure": "a calculated one from the Open Quantum Materials Database"}, "ground_state": {"method": "r²SCAN", "program": "dft", "energy_above_hull_meV_per_atom": 3, "magnetic_order": "ferrimagnetic", "kind_of_order_is_decided_in_this_method": false}, "notes_on_the_results": {"notes": ["In 10²¹ V/m², Vzz comes out as +6.12 (asymmetry 0.33) at Ce. That isn't given as a value, since the f shell may be partly filled, and this calculation can't be relied on for which of its orbitals are filled.", "By Löwdin's projections, As1's p orbital along the axis of Vzz holds 1.49 electrons, and the two across it 1.50 each on average; As2's p orbital along the axis of Vzz holds 1.49 electrons, and the two across it 1.49 each on average. These counts move charge from anions to cations, so they compare only between sites with like neighbours, and to about 0.03 electron. In our tests an imbalance of under 0.2 electron followed the gradient poorly.", "The gradients are those of the magnetic state, whose order, uneven filling of the orbitals or slight distortion can give a site a gradient or an asymmetry that the structure's symmetry forbids. Where it makes a site's atoms differ, the largest is given. Vzz runs from −0.88 to −0.65 at O. An NQR line leaves out the hyperfine field of that order, which would split it.", "The remaining notes are on the crystal's structure and ground state.", "The magnetic order is undecided, since the lowest states are too close to rank with confidence.", "A distortion to a lower symmetry shifts atoms by up to 0.03 Å, which is averaged out in the structure that is given."]}, "run_times": {"this_property": ["r²SCAN single point with electric field gradients (16 atoms, 300 k-points, spin-polarised): 13 min on 16 vCPUs (Intel Xeon).", "r²SCAN single point (16 atoms, 300 k-points, spin-polarised): 24 min on 16 vCPUs (Intel Xeon).", "Together these used 9.9 vCPU-hours."]}}